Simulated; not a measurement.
{"formula": "Bi6ScNb3O18", "space_group": "P1", "property": "electric field gradients and quadrupole couplings", "method": {"name": "r²SCAN", "program": "dft", "known_error": "In our tests on 74 crystals, 83 quadrupole couplings of various elements lay typically 10% from the measured ones, and within 25% four times in five, though small ones can be far off."}, "notes": ["The gradients are for atoms at rest. Vzz is the tensor's principal value of largest size. A coupling is the size of eQVzz/h, for the isotope's tabulated quadrupole moment Q (Stone, IAEA, INDC(NDS)-0833, 2021, and for Bi arXiv:2503.19488). A site's number counts its element's sites in the structure's order. The gradients are calculated with harder PAW data than usual, which can change the gradients at elements other than Bi by about a tenth.", "Spin–orbit coupling is left out, which can move the gradients at and beside Bi. In our tests it moved some heavy elements' by next to nothing, and Bi's in Bi₂Se₃ by over half."], "caution": "Some of these results are doubtful; see the notes after them.", "values": {"sites": {"Bi1": {"Vzz_1e21_V_per_m2": -47.7, "asymmetry": 0.58, "Vzz_axis": "at 22° to its shortest bond (to O)", "isotope": "209Bi", "quadrupole_coupling_size_MHz": 487, "highest_NQR_line_MHz": 78.9}, "Bi2": {"Vzz_1e21_V_per_m2": -38.0, "asymmetry": 0.6, "Vzz_axis": "at 34° to its shortest bond (to O)", "isotope": "209Bi", "quadrupole_coupling_size_MHz": 387, "highest_NQR_line_MHz": 62.6}, "Bi3": {"Vzz_1e21_V_per_m2": -25.0, "asymmetry": 0.65, "Vzz_axis": "at 25° to its shortest bond (to O)", "isotope": "209Bi", "quadrupole_coupling_size_MHz": 255, "highest_NQR_line_MHz": 41.0}, "Bi4": {"Vzz_1e21_V_per_m2": -49.2, "asymmetry": 0.08, "Vzz_axis": "at 27° to its shortest bond (to O)", "isotope": "209Bi", "quadrupole_coupling_size_MHz": 502, "highest_NQR_line_MHz": 83.6}, "Bi5": {"Vzz_1e21_V_per_m2": -52.9, "asymmetry": 0.39, "Vzz_axis": "towards a neighbouring O", "isotope": "209Bi", "quadrupole_coupling_size_MHz": 539, "highest_NQR_line_MHz": 88.8}, "Bi6": {"Vzz_1e21_V_per_m2": -25.0, "asymmetry": 0.61, "Vzz_axis": "at 39° to its shortest bond (to O)", "isotope": "209Bi", "quadrupole_coupling_size_MHz": 255, "highest_NQR_line_MHz": 41.2}, "Sc": {"Vzz_1e21_V_per_m2": 2.22, "asymmetry": 0.79, "isotope": "45Sc", "quadrupole_coupling_size_MHz": 11.8, "highest_NQR_line_MHz": 2.36}, "Nb1": {"Vzz_1e21_V_per_m2": 4.79, "asymmetry": 0.35, "isotope": "93Nb", "quadrupole_coupling_size_MHz": 37.1, "highest_NQR_line_MHz": 6.12}, "Nb2": {"Vzz_1e21_V_per_m2": 5.98, "asymmetry": 0.48, "isotope": "93Nb", "quadrupole_coupling_size_MHz": 46.3, "highest_NQR_line_MHz": 7.57}, "Nb3": {"Vzz_1e21_V_per_m2": 8.67, "asymmetry": 0.35, "isotope": "93Nb", "quadrupole_coupling_size_MHz": 67.1, "highest_NQR_line_MHz": 11.1}, "O1": {"Vzz_1e21_V_per_m2": -2.49, "asymmetry": 0.72, "isotope": "17O", "quadrupole_coupling_size_MHz": 1.54, "highest_NQR_line_MHz": 0.427}, "O2": {"Vzz_1e21_V_per_m2": -1.46, "asymmetry": 0.63, "isotope": "17O", "quadrupole_coupling_size_MHz": 0.904, "highest_NQR_line_MHz": 0.254}, "O3": {"Vzz_1e21_V_per_m2": 1.11, "asymmetry": 0.7, "isotope": "17O", "quadrupole_coupling_size_MHz": 0.684, "highest_NQR_line_MHz": 0.19}, "O4": {"Vzz_1e21_V_per_m2": -4.34, "asymmetry": 0.45, "isotope": "17O", "quadrupole_coupling_size_MHz": 2.69, "highest_NQR_line_MHz": 0.778}, "O5": {"Vzz_1e21_V_per_m2": 3.65, "asymmetry": 0.64, "isotope": "17O", "quadrupole_coupling_size_MHz": 2.26, "highest_NQR_line_MHz": 0.634}, "O6": {"Vzz_1e21_V_per_m2": 3.65, "asymmetry": 0.56, "isotope": "17O", "quadrupole_coupling_size_MHz": 2.26, "highest_NQR_line_MHz": 0.644}, "O7": {"Vzz_1e21_V_per_m2": 4.23, "asymmetry": 0.96, "isotope": "17O", "quadrupole_coupling_size_MHz": 2.62, "highest_NQR_line_MHz": 0.698}, "O8": {"Vzz_1e21_V_per_m2": 1.71, "asymmetry": 0.96, "isotope": "17O", "quadrupole_coupling_size_MHz": 1.06, "highest_NQR_line_MHz": 0.281}, "O9": {"Vzz_1e21_V_per_m2": 1.77, "asymmetry": 0.69, "isotope": "17O", "quadrupole_coupling_size_MHz": 1.09, "highest_NQR_line_MHz": 0.304}, "O10": {"Vzz_1e21_V_per_m2": 2.43, "asymmetry": 0.88, "isotope": "17O", "quadrupole_coupling_size_MHz": 1.5, "highest_NQR_line_MHz": 0.405}, "O11": {"Vzz_1e21_V_per_m2": -3.56, "asymmetry": 0.77, "isotope": "17O", "quadrupole_coupling_size_MHz": 2.21, "highest_NQR_line_MHz": 0.606}, "O12": {"Vzz_1e21_V_per_m2": 2.68, "asymmetry": 0.72, "isotope": "17O", "quadrupole_coupling_size_MHz": 1.66, "highest_NQR_line_MHz": 0.46}, "O13": {"Vzz_1e21_V_per_m2": 2.14, "asymmetry": 0.88, "isotope": "17O", "quadrupole_coupling_size_MHz": 1.32, "highest_NQR_line_MHz": 0.357}, "O14": {"Vzz_1e21_V_per_m2": -4.28, "asymmetry": 0.63, "isotope": "17O", "quadrupole_coupling_size_MHz": 2.65, "highest_NQR_line_MHz": 0.746}, "O15": {"Vzz_1e21_V_per_m2": -5.19, "asymmetry": 0.91, "isotope": "17O", "quadrupole_coupling_size_MHz": 3.21, "highest_NQR_line_MHz": 0.863}, "O16": {"Vzz_1e21_V_per_m2": 1.69, "asymmetry": 0.81, "isotope": "17O", "quadrupole_coupling_size_MHz": 1.05, "highest_NQR_line_MHz": 0.286}, "O17": {"Vzz_1e21_V_per_m2": 1.81, "asymmetry": 0.93, "isotope": "17O", "quadrupole_coupling_size_MHz": 1.12, "highest_NQR_line_MHz": 0.299}, "O18": {"Vzz_1e21_V_per_m2": -2.31, "asymmetry": 0.36, "isotope": "17O", "quadrupole_coupling_size_MHz": 1.43, "highest_NQR_line_MHz": 0.419}}}, "structure": {"cell": {"a": 5.476, "b": 5.544, "c": 13.185, "alpha": 90.17, "beta": 101.79, "gamma": 90.32}, "sites": [["Bi", "1a", 0, 0, 0], ["Bi", "1a", 0.0317, 0.5111, 0.1928], ["Bi", "1a", 0.2593, 0.5137, 0.608], ["Bi", "1a", 0.436, 0.4673, 0.9967], ["Bi", "1a", 0.5877, 0.9864, 0.1987], ["Bi", "1a", 0.7403, 0.013, 0.6084], ["Sc", "1a", 0.3303, 0.0721, 0.7713], ["Nb", "1a", 0.1632, 0.0605, 0.4245], ["Nb", "1a", 0.6621, 0.5616, 0.4254], ["Nb", "1a", 0.8391, 0.5747, 0.7738], ["O", "1a", 0.0181, 0.0687, 0.2858], ["O", "1a", 0.0147, 0.3102, 0.7222], ["O", "1a", 0.0867, 0.7913, 0.7222], ["O", "1a", 0.2358, 0.2785, 0.099], ["O", "1a", 0.2644, 0.7705, 0.0996], ["O", "1a", 0.3254, 0.1157, 0.5934], ["O", "1a", 0.3349, 0.1011, 0.9215], ["O", "1a", 0.3681, 0.3761, 0.4198], ["O", "1a", 0.4535, 0.8793, 0.4226], ["O", "1a", 0.5232, 0.406, 0.7612], ["O", "1a", 0.6506, 0.8886, 0.7609], ["O", "1a", 0.6597, 0.6135, 0.5897], ["O", "1a", 0.6631, 0.5993, 0.2859], ["O", "1a", 0.7423, 0.2771, 0.1003], ["O", "1a", 0.7749, 0.7751, 0.1024], ["O", "1a", 0.9036, 0.3138, 0.4636], ["O", "1a", 0.9621, 0.8127, 0.4681], ["O", "1a", 0.9676, 0.5705, 0.9127]], "relaxed_in": "r²SCAN", "starting_structure": "a guess, made by putting other elements into another crystal's structure, and relaxing or resizing it with learned potentials"}, "ground_state": {"method": "r²SCAN", "program": "dft", "energy_above_hull_meV_per_atom": 0, "magnetic_order": "none"}, "notes_on_the_results": {"notes": ["By Löwdin's projections, Bi1's p orbital along the axis of Vzz holds 0.64 electrons, and the two across it 0.51 each on average; Bi4's p orbital along the axis of Vzz holds 0.64 electrons, and the two across it 0.51 each on average; Bi5's p orbital along the axis of Vzz holds 0.62 electrons, and the two across it 0.50 each on average. These counts move charge from anions to cations, so they compare only between sites with like neighbours, and to about 0.03 electron. In our tests an imbalance of under 0.2 electron followed the gradient poorly.", "Where the asymmetry is near 1, Vzz's sign and axis say little.", "The remaining notes are on the crystal's structure and ground state.", "Without spin–orbit coupling, a wide gap in r²SCAN of an oxide of Bi is typically within about 10% of the measured edge of absorption."]}, "run_times": {"this_property": ["r²SCAN single point with electric field gradients (28 atoms, 112 k-points, 800 eV cutoff): 1.7 min on 16 vCPUs (AMD EPYC).", "r²SCAN single point (28 atoms, 112 k-points): 43 s on 16 vCPUs (AMD EPYC).", "Together these used 38 vCPU-minutes."]}}